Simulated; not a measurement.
{"defect": "a dangling bond on Si, backed by three O", "passivant": "Cl", "place": "5.9 Å into the amorphous SiO₂ from interface 1, Si(001) under nitrided SiO₂", "stack": "nitrided SiO₂ on Si(001)", "series": ["one dangling bond's passivants (at H148, a dangling bond on Si, backed by three O) in a stack of nitrided SiO₂ on Si(001), by the passivant", "Cl on the dangling bonds in a stack of nitrided SiO₂ on Si(001)"], "model": "The clean cell has 262 atoms and is 12.2 × 12.2 Å in the plane. It repeats 18 Å of Si and 12 Å of amorphous SiO₂, with no vacuum. In the plane the Si has r²SCAN's lattice constant (a = 5.444 Å). The film is one small, fully bonded network of about 2.3 g/cm³, which stands in for the glass. It has six N atoms near interface 1 and three near interface 2, but its band edges and permittivity are taken as the pure oxide's. The channel's atoms with one, two and three bonds to O or N number 4, 4 and 2 at interface 1, and 4, 6 and 1 at interface 2. The cell is one of 48 networks that were annealed by switching bonds under a model of springs, with five H atoms on chosen sorts of site. The learned potential PET-MAD relaxed the lowest, and r²SCAN chose among eight for a low energy, a clean gap, a small field in the channel and a usual density. The cell was aged until 47 anneals and pushes with PET-MAD proposed nothing that r²SCAN put 0.01 eV lower. r²SCAN then relaxed its atoms and its period. A real interface has many local structures, and this is only one.", "method": "Plane-wave PAW DFT in our DFT code, with waves that fade out about a cutoff of 510 eV and end at 561, the one k-point (¼, ¼, ¼) and 0.01 eV of Gaussian smearing. The meta-GGA r²SCAN and the screened hybrid HSE06 each relaxed all the atoms, at a fixed lattice. The learned potential PET-MAD, which knows no charge, relaxed 11 starts of the bare defect and 40 with the passivant, and proposed their forms. Rough neutral single points, and then the relaxed states' orbitals, suggested which charges could be stable with the Fermi level between about -1.6 and 2.7 eV on HSE06's scale below. No charge past ±4 was tried, nor past ±2 in a cell that differs from the clean one only by an O atom or an added H. r²SCAN relaxed the likeliest forms, and any that were built by rule, with the charge +1, 0 or −1 when bare and 0 with the passivant. In each charge that the passivated one held, it also relaxed any new form among the lowest two that another learned potential found from those forms and 32 or more distortions. For the passivated defect that search had two rounds, whose starts and forms are counted together, repeats included. The second had more and other distortions, and handed up to twice as many forms to r²SCAN. HSE06 relaxed the lowest of them, and further starts. Each charge's lowest state was then solved again with a free spin and a search for lower electronic states. A charge counts only if it stays at the defect, and its periodic images are removed by this study's own solution of Komsa and Pasquarello's model for layered dielectrics. The single points are only of the charges that HSE06 holds. So small a cell can't show a shallow level. A layer's band edges are calculated apart, in the same functional on a k-mesh, and lined up by the potential at its inner atoms. They are the bulk material's, and lack a thin layer's confinement, though a monolayer's are those of the lone sheet. A crystal's have r²SCAN's shift from spin–orbit coupling, which nothing else has, and a glass's lie in the tails of its bands. No energy has vibrations or temperature.", "known_errors": "Against 10 measured activation energies of H₂'s reaction with dangling bonds and of the H's loss, with zero-point terms, HSE06 was 0.35 eV off on average (16% of their size). That missed our marks, but beat predicting no change between like cases. The others' mean misses were: HISS 0.36 eV (17%), r²SCAN 0.39 eV (18%). At the Si and Ge of a channel, its barriers counted from H₂ in the gas were on average 0.33 eV too low (21%), and its energies to free an H atom 0.48 eV too high (18%). Some of the measured barriers count from H₂ dissolved in the oxide, which could move that first error by 0.1 eV (6%) either way. Those are all in Si, SiGe, SiC or SiO₂, and no other material's, passivant's or step's energy was checked. r²SCAN's anharmonic X–H stretches were on average 2.6% from 12 measured ones, some of them on free surfaces. That failed our check, as it did no better between like cases than predicting no change. Against 10 measured levels of dangling bonds at Si and SiC under SiO₂, HSE06 was 0.58 eV off on average (28% of the gap). That failed our check, as it did no better between like cases than predicting no change. On Si its +1/0 levels were on average 0.31 eV too low (28%), and its 0/−1 levels 0.13 eV too high (12%). On SiC those of a C adatom over a second-layer C, which may not be the measured centre, were 2.01 eV too high (62%). Against 46 measured levels of main-group defects in bulk crystals, placed in the middle of such stacks' channels, HSE06 gave a value for 43, and was 0.13 eV off on average (7% of the gap). That missed our marks, but beat predicting no change between like cases. Against 24 measured levels of transition metals placed likewise, HSE06 was 0.18 eV off on average (13% of the gap). That passed our check. Against 9 measured levels in insulators, which are less surely assigned, HSE06 gave a value for 7, and was 0.54 eV off on average (8% of the insulator's calculated gap), mostly too low. That missed our marks, but beat predicting no change between like cases. Against 36 measured valence offsets at insulators, HSE06 was 0.73 eV off on average (36% of their size), mostly too low. That missed our marks, but beat predicting no change between like cases. HSE06's isotropic hyperfine couplings were a median of 22% from 9 measured ones. That missed our marks, but beat predicting no change between like cases. A 4×4 k-mesh moved r²SCAN's formation energies of seven defects by up to 0.03 eV (about 1%) in a stack on Si that is 12 Å wide, and a Si vacancy's by 0.18 eV (about 5%) in one of 11 Å. The search for forms had one round unless the method says two, and it can miss a lower one, above all in a glass. After one round, a harder search put some charge over 0.1 eV lower in r²SCAN in 18 of 70 random defects, by 0.55 eV on average (19% of those formation energies) and up to 1.3. After two, a third round did so in 8 of 50 others, by 0.47 eV on average (23% of those formation energies) and up to 1.0. A state with fewer than two unpaired electrons had our DFT code's light search for lower electronic states, and its standard one lowered none of 180 such states. In 139 defects, VASP's r²SCAN levels on the same structures differed by 0.02 eV on average (0.8% of the first layer's HSE06 gap). In 73 cases drawn at random, a wider search from another seed found a passivated form over 0.1 eV lower in r²SCAN for 21, by up to 3.44 eV (74% of its binding energy). In 69 cases, VASP's r²SCAN binding energy on the same structures differed by 0.03 eV on average (0.5%).", "notes": ["The stack was built round an H atom at this site, so a larger passivant may have less room than one that was there as the insulator grew.", "In each charge the search preferred forms in which the passivant stays as a cap on that atom. One with other bonds can be lower.", "Bare: The defect may have further levels in its own layer's wider gap, since a charge whose orbital lies in the bands of Si can't be kept on it here.", "Bare: At a level outside the gap of Si, one of the two charges would in time give its carrier to those bands. It stays at the defect here, since this thin cell's gap is wider or its own atoms hold it.", "With the passivant: No other charge was run, as no form had an orbital at the defect that could take one in that range. This cell can't show a shallow level.", "With the passivant: The defect may have further levels in its own layer's wider gap, since a charge whose orbital lies in the bands of Si can't be kept on it here."], "conventions": "Edges, levels and orbitals count from each functional's own valence edge of Si, where that layer comes nearest to the bare defect. A built-in field makes that edge vary with depth, which moves any energy that changes the charge. A binding energy is what it takes to remove the passivant, and a reaction energy is negative where passivation gives energy off. An energy at an edge or at mid-gap has the Fermi level there in Si, and each defect in its lowest held charge. Atoms keep their numbers in the clean stack, added ones follow those, and z runs across the layers. Each near atom is at its periodic image nearest the defect, so a bond may cross the cell's edge. An IAO charge is an atom's charge in our DFT code's intrinsic atomic orbitals.", "band_edges_eV": {"HSE06": {"Si": {"valence": 0.0, "conduction": 1.13}, "amorphous SiO₂": {"valence": -3.78, "conduction": 3.69}}, "HISS": {"Si": {"valence": 0.0, "conduction": 1.41}, "amorphous SiO₂": {"valence": -4.28, "conduction": 4.26}}, "TASK": {"Si": {"valence": 0.0, "conduction": 1.0}, "amorphous SiO₂": {"valence": -3.59, "conduction": 4.91}}, "r²SCAN": {"Si": {"valence": 0.0, "conduction": 0.76}, "amorphous SiO₂": {"valence": -3.2, "conduction": 3.16}}, "G₀W₀ from HSE06, in the bulk crystal, on HSE06's scale, with no like correction to the defect's levels": {"known_error": "G₀W₀'s edges aren't shown to be better than the hybrids'. It has no vertex terms or vibrations, its gap of Si is 1.41 eV, or 26% over the 1.12 measured at room temperature, and a start from r²SCAN made seven crystals' gaps 6 to 15% narrower.", "Si": {"valence": -0.55, "conduction": 0.86}}}, "binding_energy_eV": {"against a free Cl atom": {"with both in charge 0": {"HSE06": 3.67, "HISS": 3.76, "r²SCAN": 3.84}, "at the valence edge": {"HSE06": 3.49, "HISS": 3.37, "r²SCAN": 3.84}, "at mid-gap": {"HSE06": 3.67, "HISS": 3.76, "r²SCAN": 3.84}, "at the conduction edge": {"HSE06": 3.67, "HISS": 3.76, "r²SCAN": 3.84}}}, "reaction_energy_at_mid-gap_eV": {"exchanging atoms with Cl₂ molecules": {"HSE06": -2.37, "HISS": -2.55, "r²SCAN": -2.54}, "from HCl, giving off 1/2 H₂": {"HSE06": -1.39, "HISS": -1.53, "r²SCAN": -1.58}}, "effect on the gap of Si": {"bare, it has a deep level in the gap; with the passivant, it is neutral across the gap": ["HSE06", "HISS"], "bare, it is neutral across the gap; with the passivant, it is neutral across the gap": ["r²SCAN"]}, "lowest_held_charges_as_the_Fermi_level_rises_through_that_gap": {"bare": {"HSE06": ["+1", "0"], "HISS": ["+1", "0"], "TASK": ["0"], "r²SCAN": ["0"]}, "passivated": {"HSE06": ["0"], "HISS": ["0"], "r²SCAN": ["0"]}}, "charge_transition_levels_eV": {"bare": {"+1/0": {"HSE06": 0.18, "HISS": 0.38, "TASK": -0.12, "r²SCAN": -0.2}, "0/−1": {"HSE06": 1.85, "HISS": 2.24, "TASK": 1.85, "r²SCAN": 1.53}}, "passivated": "No deep level was found."}, "agreement_of_the_functionals": {"spread_of_the_binding_energy_at_mid-gap": "0.17 eV, or 5% of HSE06's binding energy", "all_give_the_reaction_with_the_elements_one_sign": true, "all_give_one_effect_on_the_gap": false}, "bare_at_mid-gap_in_HSE06": [{"charge": "0", "net_spin_moment_mu_B": 1, "atoms": [{"atom": "Si147", "bonds_angstrom": {"O196": 1.635, "O199": 1.637, "O206": 1.639}, "bond_angles_degrees": [102.9, 113.1, 113.6], "iao_charge": 1.37, "iao_charge_in_the_clean_stack": 1.58}], "largest_move_of_a_host_atom_angstrom": {"within 5 Å": 0.06, "beyond": 0.05}, "hirshfeld_spins": {"Si147": 0.62}, "hyperfine_couplings_MHz": [{"atom": "Si147", "isotope": "Si-29", "isotropic": -1101.6, "principal_values": [-1214.5, -1045.4, -1044.9]}, {"atom": "O206", "isotope": "O-17", "isotropic": -75.4, "principal_values": [-101.0, -63.3, -61.8]}, {"atom": "O196", "isotope": "O-17", "isotropic": -61.9, "principal_values": [-85.7, -50.5, -49.5]}, {"atom": "O199", "isotope": "O-17", "isotropic": -51.9, "principal_values": [-76.5, -40.1, -39.1]}], "localised_orbitals": [{"eV": -0.68, "spin": "up", "filling": 1.0, "share_on_the_near_atoms": 0.95, "largest_shares": {"Si147": 0.57, "O206": 0.1, "O196": 0.09, "O199": 0.09}}], "included_correction_for_periodic_images_eV": 0.0}], "passivated_in_HSE06": [{"charge": "0", "net_spin_moment_mu_B": 0, "atoms": [{"atom": "Cl263", "bonds_angstrom": {"Si147": 2.003}, "iao_charge": -0.28}, {"atom": "Si147", "bonds_angstrom": {"O196": 1.612, "O199": 1.615, "O206": 1.619, "Cl263": 2.003}, "bond_angles_degrees": [102.5, 104.2, 106.8, 108.3, 115.4, 118.4], "iao_charge": 1.67, "iao_charge_in_the_clean_stack": 1.58}], "new_bonds_angstrom": {"Si147–Cl263": 2.0}, "largest_move_of_a_host_atom_angstrom": {"within 5 Å": 0.54, "beyond": 0.2}, "included_correction_for_periodic_images_eV": 0.0, "near_atoms_angstrom": {"Cl263": [0.71, -0.36, 0.6], "Si147": [-0.71, 0.36, -0.6], "O199": [0.02, 0.35, -2.05], "O206": [-1.1, 1.79, 0.05], "O196": [-1.91, -0.71, -0.68], "Si176": [1.44, 1.07, -2.39], "O248": [2.71, 0.49, -1.58], "Si156": [-0.62, 3.02, 1.03], "Si159": [-2.21, -2.32, -0.73], "O200": [1.22, 2.54, -1.72], "O249": [0.04, 0.18, 3.46], "O227": [1.22, -2.69, -1.83], "O211": [1.19, -3.15, 0.87], "O190": [2.35, -0.78, 2.63], "O238": [-0.46, -2.34, 2.78], "Si183": [-0.26, -3.36, 1.57], "Si161": [1.63, 0.41, 3.42], "O203": [2.05, 1.76, 2.69], "O208": [4.08, -0.06, 0.58]}}], "run_times": ["r²SCAN relaxation in our DFT code, 8 runs (261 to 262 atoms): 54 to 347 s each on 16 vCPUs (AMD EPYC, Intel Xeon).", "search of the defect's forms with the learned potential PET-MAD, 3 runs (261 to 262 atoms): 171 to 282 s each on 16 vCPUs (AMD EPYC).", "r²SCAN single point with a search for lower states in our DFT code, 5 runs (261 to 262 atoms): 105 to 1,019 s each on 16 vCPUs (AMD EPYC, Intel Xeon).", "r²SCAN rough single points on the proposed forms in our DFT code, 3 runs (261 to 262 atoms): 85 to 125 s each on 16 vCPUs (AMD EPYC, Intel Xeon).", "HSE06 relaxation in our DFT code, 4 runs (261 to 262 atoms): 18 to 27 s each on one H200.", "HSE06 single point with a search for lower states in our DFT code, 4 runs (261 to 262 atoms): 33 to 48 s each on one H200.", "HISS single point with a search for lower states in our DFT code, 4 runs (261 to 262 atoms): 49 to 62 s each on one H200.", "TASK single point with a search for lower states in our DFT code, 4 runs (261 to 262 atoms): 126 to 253 s each on 16 vCPUs (AMD EPYC).", "relaxations with a learned potential, and not DFT, 2 runs (262 atoms): 4 to 12 s each on one shared H100.", "HSE06 relaxation in our DFT code (262 atoms): 359 s on 16 vCPUs (AMD EPYC).", "HSE06 single point with a search for lower states in our DFT code (262 atoms): 2,749 s on 32 vCPUs (Intel Xeon).", "HISS single point with a search for lower states in our DFT code (262 atoms): 51 s on one H100."]}